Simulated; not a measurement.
{"formula": "CsAlF4·2H2O", "space_group": "C2/c", "property": "lattice thermal conductivity", "of": {"temperature_K": 600}, "method": {"name": "the phonons' Boltzmann equation with three-phonon, four-phonon and isotope scattering, and wave-like tunnelling between branches, on forces from r²SCAN", "program": "The DFT code, phono3py 4.13 and FourPhonon 1.3, with our own scripts for the force constants", "known_error": "In our tests near 300 K, some in PBEsol, crystals that were too anharmonic for this method or had imaginary modes came out at 0.3 to 4 times the measured value."}, "notes": ["The crystal is taken as perfectly ordered, and any mixing of its elements on one kind of site, as in a solid solution, would usually lower the conductivity, and greatly if their masses differ widely.", "An element's sites are numbered in the order in which the structure lists them.", "Wavevectors q are in the reciprocal axes of the conventional cell.", "The remaining notes are on the crystal's structure and ground state.", "The gap in r²SCAN is typically 20 to 30% too narrow, by our tests."], "caution": "Some of these results are doubtful; see the notes after them.", "structure": {"cell": {"a": 11.498, "b": 6.65, "c": 8.828, "beta": 123.4}, "sites": [["Cs", "4e", 0, 0.2269, 0.25], ["Al", "4c", 0.25, 0.25, 0], ["O", "8f", 0.1425, 0.3423, 0.7517], ["H", "8f", 0.0548, 0.2731, 0.6623], ["H", "8f", 0.1829, 0.4054, 0.689], ["F", "8f", 0.092, 0.1695, 0.9757], ["F", "8f", 0.2313, 0.4964, 0.0709]], "relaxed_in": "r²SCAN", "starting_structure": "a calculated one from the Materials Project"}, "values": {"conductivity_W_per_m_K": null}, "ground_state": {"method": "r²SCAN", "program": "dft", "energy_above_hull_meV_per_atom": 0, "magnetic_order": "none"}, "notes_on_the_results": {"notes": ["The conductivity isn't settled, since at 600 K the calculated widths of its phonons are on average 24.7% of their frequencies, counting none as over 100%, and we trust this perturbation theory only up to 8%. Without four-phonon scattering, whose calculated rates are unsure once they are so high, the mean width would be 8.4%. The fitted force constants give no imaginary phonon.", "The solution itself came to 1.42 W/(m K), as a mean over directions. That and the figures below may be far off, and count as no values. In our tests, crystals that were too anharmonic mostly came out at 0.4 to 0.9 times their measured conductivities, but CuI at 4 times. The force constants were fitted to the forces in 70 randomly displaced supercells, with Born charges found by perturbation theory with r²SCAN.", "By direction, the solution came to 1.77 W/(m K) along a, 0.97 along b and 1.57 along c, and its principal values are 0.97, 1.52 and 1.77. The lowest lies along b.", "The heat capacity is 2.73 MJ/(m³ K). In displacements as large as classical thermal motion's, the cubic forces are 28% of the harmonic ones. The strongest bonds set that figure, which says little of a loosely held atom. Over all the modes, most of which carry little heat, the phonons' widths are on average 24.7% of their frequencies, and would be 8.4% without four-phonon scattering. Four-phonon collisions make 38% of the scattering of those that carry the heat.", "Half of the heat is carried by phonons below 49 cm⁻¹, and nine tenths below 392, in a spectrum that reaches 3325 and whose widest gap runs from 1692 to 3202. Half is carried by free paths of over 0.78 nm, in modes that hold 3.1% of the heat capacity. Half is carried by phonons that are faster than 1.8 km/s, and half by those that live longer than 0.70 ps. These medians follow whichever modes still carry the heat, so more scattering can raise them.", "By frequency, in steps of 100 cm⁻¹ from zero, the shares of the heat are 58, 14, 8, 10, 3 and 5%, with 2% above 600. By branch, counted from the lowest at each wavevector, the first 6 carry 19, 19, 13, 2, 2 and 1%, and the other 66 together 45%.", "These are the 8 modes with the largest shares of the heat on this mesh of 210 wavevectors, each with its number of equivalent wavevectors, its frequency, speed and lifetime, and their joint share: branch 3 at q = (0, 1/7, 0), ×2, 24 cm⁻¹, 3.3 km/s, 4.5 ps, 3.5%; branch 3 at q = (0, 0, 1/5), ×2, 35 cm⁻¹, 3.3 km/s, 2.9 ps, 3.1%; branch 2 at q = (1/3, 0, −1/5), ×2, 24 cm⁻¹, 2.6 km/s, 4.1 ps, 3.0%; branch 1 at q = (1/3, 0, 0), ×2, 21 cm⁻¹, 1.9 km/s, 7.6 ps, 2.9%; branch 2 at q = (0, 1/7, 1/5), ×4, 26 cm⁻¹, 2.3 km/s, 2.5 ps, 2.1%; branch 1 at q = (1/3, 1/7, −1/5), ×4, 20 cm⁻¹, 1.8 km/s, 3.9 ps, 2.1%; branch 2 at q = (1/3, 1/7, −1/5), ×4, 31 cm⁻¹, 2.3 km/s, 2.0 ps, 1.8%; branch 2 at q = (0, 0, 1/5), ×2, 23 cm⁻¹, 2.4 km/s, 3.2 ps, 1.8%. The modes nearest Γ also stand for the longer waves that the mesh misses, so their shares, and those of the lowest frequencies, depend on the mesh. The four-phonon rates are sampled at random, so the lifetime and share of a mode that is scattered mostly that way can be far off.", "It would be 14% higher without four-phonon scattering, the same with one isotope of each element, and the same by relaxation times, which treat every collision as resisting the flow. Tunnelling between modes gives 81% of it, or 1.1 W/(m K), which is left out of the shares of the heat above. Our own correction for the longest sound waves, which phono3py's mesh samples poorly, gives 2% of the conductivity. In grains of 100 nm, whose walls scatter every phonon, it is 1.41 W/(m K), or 99% as much. That includes 1.2 W/(m K) of tunnelling, which was calculated again with the walls' scattering added to the modes' widths. Of the heat in those grains, tunnelling aside, half is carried below 53 cm⁻¹ and nine tenths below 395, and the lowest three branches carry 49%. With tunnelling, the conductivity within such a grain is 1.75 W/(m K) along a, 0.96 along b and 1.57 along c. Tunnelling isn't calculated again for the mean values without four-phonon scattering and with one isotope of each element, but is held at 1.1 W/(m K).", "By the fitted force constants, the lowest optical mode at Γ is 54 cm⁻¹, moving the atoms mostly along a, with 86% of its kinetic energy on Cs and 10% on F; and the lowest mode of the waves that double the cell, at q = (1/2, 1/2, 0), is 32 cm⁻¹, with 63% of its kinetic energy on Cs and 26% on F (14% on F2 and 12% on F1). Under 40 cm⁻¹ the fit can be off by tens of cm⁻¹, and can hide a weak instability. A mode can be low because its atoms are heavy, so these shares needn't show which atom is held most loosely.", "At 600 K its phonons are strongly damped. Heat then also shifts their frequencies, which is left out, and can change the value by a third or more. The widths and the four-phonon share may be too high, and the conductivity too low, since the crystal has stiff bonds, with phonons up to 3325 cm⁻¹, and where such bonds swing, as in a molecular ion, this method can overstate four-phonon scattering. Hydrogen's zero-point motion is large, and its effect on the force constants is left out. In our test, r²SCAN gave LiH 1.5 times its measured conductivity, and NaH 3 times a pressed pellet's.", "A separate calculation of its harmonic spectrum, by frozen waves, found no imaginary mode at its own wavevectors."]}, "run_times": {"this_property": ["Drawing of randomly displaced supercells: 3 s on 4 vCPUs (Intel Xeon).", "r²SCAN single point, 66 runs: from 7 s (72 atoms, 2×2×2 k-mesh) to 23 s (120 atoms, 2×2×2 k-mesh) on 16 vCPUs (AMD EPYC), summing to 13 min.", "r²SCAN single point, 8 runs (72 atoms, 4 k-points): 13 to 16 s each on 4 vCPUs (AMD EPYC), summing to 1.9 min.", "r²SCAN DFPT permittivity and Born charges with their ground state (24 atoms, 36 k-points, further k-points of its own for the field's response): 15 s on 16 vCPUs (AMD EPYC).", "phono3py and FourPhonon, phonon Boltzmann transport with three-phonon scattering and randomly sampled four-phonon processes, after a fit of force constants to given forces (24 atoms, 210 three-phonon q-points): 6.0 min on 16 vCPUs (Intel Xeon).", "Together these used 5.2 vCPU-hours."]}}